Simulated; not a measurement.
{"formula": "LuCuSn", "space_group": "P6_3/mmc", "property": "Mössbauer parameters", "of": {"nucleus": "119Sn"}, "method": {"name": "r²SCAN", "program": "dft", "known_error": "In our tests its isomer shifts missed 27 measured ones by 0.12 mm/s on average, and its splittings were typically a quarter off, and too large for tin(II)."}, "notes": ["The parameters are for atoms at rest. Velocities are for the γ ray of 23.87 keV. The splitting has the sign of eQVzz, for the excited level's tabulated quadrupole moment Q of −132 mb (Stone, IAEA, INDC(NDS)-0833, 2021).", "The isomer shift is against CaSnO₃ or SnO₂, from the density at the nucleus by a straight line that is fitted to the measured shifts of 27 sites. How well it ranks similar crystals hasn't been tested.", "Spin–orbit coupling is left out, which can move the gradients at and beside Lu and Sn. In our tests it moved some heavy elements' by next to nothing, and Bi's in Bi₂Se₃ by over half.", "The remaining notes are on the crystal's structure and ground state.", "A real form can lie above another if it is made at high pressure or temperature. DFT can also misrank two forms, as r²SCAN puts rutile above anatase, and hcp Co above bcc."], "structure": {"cell": {"a": 4.444, "c": 7.197}, "sites": [["Lu", "2a", 0, 0, 0], ["Cu", "2c", "1/3", "2/3", 0.25], ["Sn", "2d", "1/3", "2/3", 0.75]], "relaxed_in": "r²SCAN", "starting_structure": "a calculated one from the Materials Project"}, "values": {"sites": {"Sn": {"isomer_shift_mm_per_s": 1.61, "quadrupole_splitting_mm_per_s": -0.42, "Vzz_1e21_V_per_m2": 5.03, "asymmetry": 0, "Vzz_axis": "along c"}}}, "ground_state": {"method": "r²SCAN", "program": "dft", "energy_above_hull_meV_per_atom": 90, "magnetic_order": "none"}, "notes_on_the_results": {"notes": ["By Löwdin's projections, Sn's valence shell holds 1.31 s and 3.42 p electrons, of which the p orbital along the axis of Vzz holds 1.14 electrons, and the two across it 1.14 each on average. These counts move charge from anions to cations, so they compare only between sites with like neighbours, and to about 0.03 electron. In our tests an imbalance of under 0.2 electron followed the gradient poorly. In a few test crystals an s electron was worth about +3.6 mm/s of shift, and a p electron −0.4.", "The remaining notes are on the crystal's structure and ground state.", "The crystal lies 90 meV per atom above another structure of this formula, one built by analogy with a form of LuAuSn, in space group F-43m."]}, "run_times": {"this_property": ["r²SCAN single point with electric field gradients (6 atoms, 4,332 k-points): 11 s on 16 vCPUs (AMD EPYC).", "r²SCAN single point with electric field gradients (6 atoms, 1,764 k-points): 25 s on 4 vCPUs (AMD EPYC).", "r²SCAN single point (6 atoms, 847 k-points): 13 s on 4 vCPUs (AMD EPYC).", "Together these used 5.5 vCPU-minutes."]}}